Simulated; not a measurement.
{"formula": "K2LiAlP2", "space_group": "Ibam", "property": "point defect", "of": {"defect": "Li on Al's site"}, "method": {"name": "r²SCAN supercell at one k-point, searched from several starting structures in PBEsol, corrected for its size, and set against HSE06's band edges", "program": "VASP 6.6.1, with our DFT code for the band edges and the permittivity, and pydefect 0.10.1 for the correction", "known_error": "This sort of defect wasn't checked systematically, but donors' levels deeper than 0.1 eV were 0.4 eV from measured ones on average, and anion vacancies' 0.6 eV, and localised holes were up to 0.8 eV too deep; formation energies were 0.5 eV off for Schottky and Frenkel pairs, nearly all in halides, and a like calculation of neutral oxygen vacancies was 0.8 eV off."}, "notes": ["Charges from +2 to −2 were calculated, in a supercell of 60 atoms whose images lie 12.1 Å apart. There, at one mean-value k-point, away from Γ, VASP relaxed 14 defect structures with PBEsol, and then, with r²SCAN, the best at each charge that the defect held. A relaxation stops, often at its first step in the second functional, once it is predicted to gain under 4 meV more in the first or 8 meV in the second, and that gain is counted. One that runs out of steps may have up to 50 meV left. The size correction (after Kumagai and Oba) uses a static permittivity of 8.3 to 11.1 by axis.", "The remaining notes are on the crystal's structure and ground state.", "The gap in r²SCAN is typically 20 to 30% too narrow, by our tests."], "caution": "Some of these results are doubtful; see the notes after them.", "structure": {"cell": {"a": 6.145, "b": 14.741, "c": 6.092}, "sites": [["K", "8j", 0.2265, 0.1741, 0], ["Li", "4a", 0, 0, 0.25], ["Al", "4b", 0.5, 0, 0.25], ["P", "8j", 0.2207, 0.4114, 0]], "relaxed_in": "r²SCAN", "starting_structure": "a calculated one from the Materials Project"}, "values": {"host_band_gap_eV": 2.64, "stable_charges": [0, -1, -2], "further_charges_may_be_stable": true, "transition_levels": [{"charges": "0/-1", "above_valence_band_eV": null, "below_conduction_band_eV": null}, {"charges": "-1/-2", "above_valence_band_eV": 1.02, "below_conduction_band_eV": 1.62, "kind": "hole localised at the defect"}], "formation_energy_with_fermi_level_at_valence_band_top_eV": {"0": null, "-1": 1.9, "-2": 2.93}, "formation_energy_with_fermi_level_in_mid_gap_eV": 0.28, "growth_for_these_energies": {"favours_the_defect": "most", "chemical_potentials_from_elements_at_0_K_eV": {"Li": -0.75, "Al": -1.69}, "in_equilibrium_with": ["solid Li₃P from the Materials Project", "solid K₅P₄ (structure by analogy)", "solid KLi₂P (structure by analogy)"]}, "opposite_growth": {"chemical_potentials_from_elements_at_0_K_eV": {"Li": -0.83, "Al": 0.0}, "in_equilibrium_with": ["elemental Al", "solid K₃Al₂P₃ (structure by analogy)"], "adds_to_formation_energy_eV": 1.77}, "unpaired_electrons": {"-1": 1, "-2": 0}}, "ground_state": {"method": "r²SCAN", "program": "our DFT code", "energy_above_hull_meV_per_atom": 0, "magnetic_order": "none"}, "notes_on_the_results": {"notes": ["Aligned by the mean electrostatic potential, HSE06's valence-band top lies 0.31 eV below r²SCAN's, and its conduction-band bottom 0.05 eV above r²SCAN's, whose gap is 2.28 eV with the supercell's settings. Unless it is said below, a deep level stays put while those edges move, so its depth changes by that edge's shift.", "The level (0/−1) isn't given: a further hole may well be held like the one before it, but this method can't show how deeply. At the level (−1/−2) the hole is localised on a pair of P that were 4.38 Å apart. Its energy is taken from the orbital that it empties, in the distorted cell with that orbital filled, since r²SCAN would spread it out, and moves with the valence-band top from r²SCAN to HSE06. In our tests holes that spread this far over their neighbours came out 0.2 to 0.3 eV too deep in a cell of the usual size. It isn't known whether the defect can turn positive.", "At a charge of −2, it has 4 P at 2.58 Å, 2 Li at 2.99 Å and 2 Al at 2.98 Å, where Al had 4 P at 2.42 Å, 2 Al at 3.05 Å and 2 Li at 3.07 Å. At a charge of −1 the defect has the localised hole. It is shared by two P, which close from 4.38 to 4.26 Å and hold 29% and 23% of its orbital.", "The following capture's numbers are only for information, and aren't settled, since the carrier is loosely trapped, and in GaN such a one's emission came out 0.8 eV too low. At a charge of −1 the defect can capture an electron from the conduction-band bottom, which frees 1.62 eV. The atoms then move, by 1.2 amu^½ Å in mass-weighted distance, and give 0.26 eV to phonons, so the emission peaks at 1.36 eV. Of that relaxation, 0.13 eV is the correction for the cell's size, mostly for the ions' polarisation beyond it. The motion and its forces are only those within the cell. By the forces that set off that motion, the phonons' mean energy is 39 meV, and so the Huang–Rhys factor is 6.6. That makes the band 0.23 eV wide at half its height in the cold, and 0.29 eV at 300 K. The two states' parabolas cross 1.8 eV up, which is the classical barrier to capture without light. Any error in HSE06's gap passes into these energies.", "These further numbers aren't settled. States at a charge of +1 and 0 aren't counted, since this method can't put a further, loosely held hole on the same footing as the trapped first one. If they are counted, then by r²SCAN's own states, at +2, +1, 0, −1 and −2, without the trapped one, (+1/0) lies 0.03 eV above the valence-band top, and (0/−1) lies 0.38 eV above the valence-band top. A carrier in a wide orbital is counted from its band edge there, and moves with it from r²SCAN to HSE06. The energy of so spread a hole depends on the cell. At its one k-point, the perfect crystal's highest filled level lies 0.00 eV below the valence-band top.", "These numbers aren't settled, and are only for information. With the Fermi level at the valence-band top, the formation energy came out at 1.65 eV or less at a charge of 0. A bound isn't a run's energy, but that of the next charge with a weakly bound carrier added.", "With the Fermi level less than 1.18 eV below the conduction-band bottom its energy is below zero, so it would form until it had pushed the Fermi level back.", "Only the nearest neighbours are listed, so longer bonds may be left out. HSE06 often makes so wide a gap too narrow, by a few tenths of an eV or, in the widest, by over 2 eV, so levels may lie further from one edge or both than is given, and one just inside the true gap may be missed. The edges' error also passes into the formation energies of charged states, and of those with a shallow or localised carrier."]}, "run_times": {"this_property": ["Our DFT code, r²SCAN single point (12 atoms, 32 k-points): 4 s on 4 vCPUs (AMD EPYC).", "Our DFT code, HSE06 single point with band energies (12 atoms, 32 k-points, bands at 8 k-points): 2.7 min on 16 vCPUs (Intel Xeon).", "Our DFT code, r²SCAN single point with band energies (12 atoms, 64 k-points, bands at 4 k-points): 10 s on 4 vCPUs (Intel Xeon).", "Our DFT code, r²SCAN DFPT Γ-point phonons, permittivity and Born charges with their ground state (12 atoms, 64 k-points, further k-points of its own for the field's response): 33 s on 4 vCPUs (AMD EPYC).", "pydefect, finite-size charge corrections, 18 runs: 2 to 3 s each on 4 vCPUs (AMD EPYC), summing to 49 s.", "Its runs, timed or not, include those on the perfect crystal, and any on an element, but not those behind its hull of competing phases."]}}